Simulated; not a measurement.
{"formula": "Mg6PdO8", "space_group": "Fm-3m", "property": "barrier to an ion's migration", "of": {"ion": "Mg", "charge": 2, "mechanism": "interstitial", "path": "the easiest"}, "method": {"name": "r²SCAN in a supercell, on paths from nudged elastic bands in the learned potential PET-MAD", "program": "The DFT code, with UPET 0.3.1 and ASE 3.30 for the paths", "known_error": "For insulators' own interstitials we have compared only four barriers with measurements, and plain r²SCAN was 0.2 to 0.4 eV too low for F in three fluorites, and 0.06 for Ag in AgBr; the highest of those barriers is about 1.0 eV."}, "notes": ["The barrier is the least energy, above the lowest form of one isolated interstitial, at which the hops that were found join into an endless path. The energy to make the interstitial, its binding to other defects, and zero-point motion are left out.", "The supercell has 60 atoms and repeats every 8.4 Å, with the crystal's lattice held. The interstitial is made by adding Mg²⁺, against a uniform background charge, so no polaron goes with it.", "The potential's own figures, the hops' lengths and the size corrections come from structures that the learned potential PET-MAD relaxed and DFT didn't. The potential was trained on r²SCAN, and has no notion of charge.", "Each energy has its own size correction, for the strain between the defect and its periodic copies, which the potential finds in a cell of 240 atoms. By a sum over point charges, the charge's interaction with its copies makes the barrier too high by about 1.5 eV divided by the static permittivity, which wasn't calculated.", "Fixed settings of the search for hops, unless a run says otherwise: BFGS relaxes the defect's forms to 0.015 eV/Å or for 150 steps, whichever comes first. Each hop is first relaxed halfway along, in up to 5 of the roomiest ways past the atoms in between. Only hops that may bear on a barrier, and a few more, get a band, by one of those ways. Another way gets one only if its middle lies below that band's top, so a lower way can be missed. A band starts with 5 to 9 images between its ends, and has springs of 1 eV/Å² and the improved tangent. FIRE moves it to 0.3 eV/Å or for 25 steps, and then, with its top image climbing and looser limits for the others, to 0.04 eV/Å or for 80 steps. A band that passes a resting place is split there. A top image that hasn't settled is then moved on its own, by BFGS. A hop is given up if its ends relax to other places, if over 0.12 eV/Å is left on its top image, or if an atom jumps over 2.2 Å between images. In a larger cell BFGS relaxes each form and saddle to 0.01 eV/Å or for 110 steps, with a saddle kept from moving along its unstable mode, or along its band if none is found. It counts as lost there if its fastest atom's distance to one of its 4 nearest neighbours changes by over 0.3 Å. Any band still running 120 minutes into the search is stopped, and so is any relaxation at 180 minutes.", "Fixed settings of the denser bands in PET-MAD: up to 12 hops that still have no saddle, and may decide the easiest path or the barrier that was asked for, get such bands from two starts, and keep the lower. Those have 7 to 35 images between their ends, whatever number the run has set, and springs of 5 eV/Å². FIRE moves them whole for up to 250 steps, and only then do their top images climb, by BFGS. They are given up 220 minutes into the search, and in this potential the search's other two limits on time are 180 minutes longer than usual.", "Fixed settings of DFT's correction of a hop: it takes up to 10 quasi-Newton steps, which start from the potential's force constants and move no atom over 0.2 Å. They end once the next is predicted to change the energy by under 0.02 eV, or 0.06 after the last that is allowed, and that change is added. A saddle whose first forces reach 0.15 eV/Å (rms) is also tested by a step off it, if any step is left.", "The remaining notes are on the crystal's structure and ground state.", "In our tests on compounds of Rh, Ir, Pd, Pt or Au with oxygen or a halogen, the gap in r²SCAN was typically 30 to 50% narrower than HSE06's, which may itself be too wide."], "values": {"barrier_eV": 2.39, "path_crosses_the_crystal": "in all three directions", "hops_calculated_in_DFT": [{"between": "two like interstitial sites", "atoms_move_in_step": false, "atoms_move_by_Å": [2.98, 2.98], "saddle_above_the_lowest_form_eV": 2.39}], "neighbours_of_the_ion_that_moves_fastest_at_the_saddle": {"at_the_limiting_saddle": "3 O at 1.82 to 2.08 Å, 1 more O at 2.42 Å and 4 Mg at 2.56 to 2.97 Å", "nearest_other_atom_there": "O at 2.84 Å", "nearest_O_there_had_they_not_moved": "1.65 to 2.20 Å"}, "size_correction_in_the_barrier_eV": -0.22, "by_the_learned_potential_alone": {"barrier_eV": 2.41, "energies_along_the_limiting_hop_without_size_correction_eV": [0.0, 1.4, 2.62, 2.26, 1.54, 1.33, 1.66, 2.34, 2.63, 1.36, 0.0]}}, "structure": {"cell": {"a": 8.429}, "sites": [["Mg", "24d", 0, 0.25, 0.25], ["Pd", "4a", 0, 0, 0], ["O", "8c", 0.25, 0.25, 0.25], ["O", "24e", 0.2377, 0, 0]], "relaxed_in": "r²SCAN", "starting_structure": "a guess, made by putting other elements into another crystal's structure, and relaxing or resizing it with learned potentials"}, "ground_state": {"method": "r²SCAN", "program": "dft", "energy_above_hull_meV_per_atom": 0, "magnetic_order": "none"}, "notes_on_the_results": {"notes": ["As the potential relaxes it, without DFT, the interstitial is at (0.00, 0.00, 0.50), with 6 O at 2.09 Å and 12 Mg at 3.05 Å.", "In the potential, and before any correction for the cell's size, the limiting hop has a resting place on the way, 1.29 eV below the saddle.", "On the potential's interstitial and saddle, r²SCAN found forces of 0.38 eV/Å (rms). Relaxing them in r²SCAN moved atoms by up to 0.12 Å. That took 5 steps for the interstitial and 2 steps for the saddle.", "In the supercell the potential has 2.63 eV for the saddle that limits its own easiest path, and on the same structures, with no atom moved, a second potential, PET-OMat, has 2.61 eV.", "The search follows a limited number of forms and hops, and can miss a lower path. Of 2 candidate hops, 1 was followed to a saddle. The search dropped 1 of the 2 beforehand, for lying over about 5 eV halfway or for sliding to another resting place."]}, "run_times": {"this_property": ["The learned potential PET-MAD, relaxations and nudged elastic bands for an interstitial's hops, then single points of the smaller cell in PET-OMat (61 atoms, at least 1 path, minima and saddles relaxed again with 241 atoms): 7.6 min on 16 vCPUs (AMD EPYC).", "The learned potential PET-MAD, finite-difference Hessian to precondition DFT's steps, 2 runs (61 atoms): 41 to 52 s each on 4 vCPUs (Intel Xeon).", "r²SCAN single point, 10 runs (61 atoms, 1 k-point, charged cell): 9 to 16 s each on 4 vCPUs (AMD EPYC), summing to 1.9 min.", "Together these used 2.3 vCPU-hours."]}}